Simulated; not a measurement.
{"formula": "Y3Ni2AuIn3", "space_group": "P-62m", "property": "relaxed structure and formation energy", "method": {"name": "r²SCAN", "program": "dft", "known_error": "On alloys and other crystals with few anions or none in our tests, it missed measured formation enthalpies by 0.05 eV per atom and volumes by 1.5% on average. Its competing phases and elements may have used any of our builds. Put on one zero, their energies agreed within 0.13 meV per atom in nine of ten, but about one magnetic run in fifty ended in another state."}, "notes": ["A learned potential took the relaxation's first steps, and DFT finished it. No distortion of lower symmetry was looked for, except any that an order of spins or orbitals brings, so the crystal may be unstable against one.", "The values with spin–orbit coupling rest on a further run, with no atom moved. All the others leave it out.", "The hull is built from a list of measured and predicted phases of these elements, in the same method. Most of those were relaxed by a learned potential and then loosely by DFT, which in a few left the potential's cell as it was.", "In our tests the cohesive energies of 22 transition metals missed by 0.4 eV per atom on average, and a compound carries its elements' errors in proportion.", "The states at the Fermi level are averaged over about 0.1 eV.", "The formation energy is relative to hcp Y (ferromagnetic in r²SCAN, unlike the real metal; the moments lower that metal by about 40 meV per Y atom), ferromagnetic fcc Ni, fcc Au and tetragonal In.", "Our list of phases has no other structure of this formula, so none was compared."], "structure": {"cell": {"a": 7.585, "c": 3.811}, "sites": [["Y", "3f", 0.4066, 0, 0], ["Ni", "2d", "1/3", "2/3", 0.5], ["Au", "1a", 0, 0, 0], ["In", "3g", 0.7243, 0, 0.5]], "relaxed_in": "r²SCAN", "before_relaxation": {"source": "a calculated one from the Open Quantum Materials Database", "space_group": "P-62m", "cell": {"a": 7.551, "c": 3.931}, "sites": [["Y", "3f", 0.4079, 0, 0], ["Ni", "2d", "1/3", "2/3", 0.5], ["Au", "1a", 0, 0, 0], ["In", "3g", 0.7269, 0, 0.5]]}}, "values": {"formation_energy_eV_per_atom": -0.617, "energy_above_hull_meV_per_atom": 38, "cohesive_energy_eV_per_atom": 4.2, "band_gap_eV": 0.0, "states_at_fermi_level_per_eV_per_atom": 0.57, "unenhanced_sommerfeld_coefficient_mJ_per_K2_per_mol_of_atoms": 1.33, "density_g_per_cm3": 8.1, "volume_Å3_per_atom": 21.09, "magnetic_order": "none", "formation_energy_with_spin_orbit_eV_per_atom": -0.626, "band_gap_with_spin_orbit_eV": 0.0, "states_at_fermi_level_with_spin_orbit_per_eV_per_atom": 0.58, "dimensions_of_bonding": 3, "is_polar": false, "nearest_neighbours_Å": {"Ni–In": 2.77, "Au–In": 2.83, "Y–Ni": 2.99}, "neighbours": {"Y": "4 Ni at 2.99 Å, 6 In (2 at 3.07 and 4 at 3.33 Å) and 1 Au at 3.08 Å", "Ni": "3 In at 2.77 Å and 6 Y at 2.99 Å", "Au": "6 In at 2.83 Å and 3 Y at 3.08 Å", "In": "2 Ni at 2.77 Å, 2 Au at 2.83 Å and 6 Y (2 at 3.07 and 4 at 3.33 Å)"}, "shortest_distances_of_other_pairs_Å": {"In–In": 3.62, "Y–Y": 3.81, "Ni–Ni": 3.81, "Au–Au": 3.81}, "lowest_mixture_of_other_formulas": [{"formula": "YAuIn", "space_group": "P-62m", "share_of_atoms": 0.333, "formation_energy_eV_per_atom": -0.868, "structure_is_from": "the Materials Project"}, {"formula": "Y3Ni2In4", "space_group": "P-6", "share_of_atoms": 0.333, "formation_energy_eV_per_atom": -0.593, "structure_is_by_analogy": true}, {"formula": "Y2Ni2In", "space_group": "Cmmm", "share_of_atoms": 0.185, "formation_energy_eV_per_atom": -0.537, "structure_is_from": "the Materials Project"}, {"formula": "YNi2In", "space_group": "Pmma", "share_of_atoms": 0.148, "formation_energy_eV_per_atom": -0.466, "structure_is_by_analogy": true}], "energy_above_that_mixture_meV_per_atom": 38}, "notes_on_the_results": {"notes": ["No lower state came from starting with parallel or opposed spins."]}, "run_times": {"relaxation_and_ground_state": ["The learned potential PET-OMat, first guess at the structure, which DFT may not use (9 atoms): 16 s on 4 vCPUs (AMD EPYC).", "r²SCAN single point, 11 runs: from 12 s (9 atoms, 225 k-points, light settings) to 50 s (18 atoms, 5×5×5 k-mesh, spin-polarised, light settings) on 4 vCPUs (AMD EPYC), summing to 4.7 min.", "r²SCAN single point (18 atoms, 162 k-points, spin-polarised, light settings): 39 s on 16 vCPUs (AMD EPYC).", "r²SCAN relaxation (9 atoms, 250 k-points, 4 steps): 25 s on 4 vCPUs (AMD EPYC).", "r²SCAN relaxation (9 atoms, 637 k-points, 7 steps): 21 s on 16 vCPUs (AMD EPYC).", "r²SCAN single point with band energies (9 atoms, 270 k-points, bands at 128 k-points): 13 s on 16 vCPUs (AMD EPYC).", "r²SCAN single point with density of states (9 atoms, 128 k-points, 1,024-point k-mesh for the density of states): 27 s on 4 vCPUs (AMD EPYC).", "r²SCAN+SOC single point with density of states (9 atoms, 128 k-points, 1,024-point k-mesh for the density of states): 30 s on 16 vCPUs (AMD EPYC).", "Together these used 51 vCPU-minutes."]}}